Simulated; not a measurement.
{"formula": "LiCa3OsO6", "space_group": "R-3c", "property": "relaxed structure and ground state", "method": {"name": "vdW-DF3-opt2", "program": "VASP 6.6.1", "in_general": "The crystal is relaxed with density functional theory in VASP, a plane-wave PAW code, using vdW-DF3-opt2, a nonlocal van der Waals functional, with spin. DFT starts from a learned potential's guess (PET-MAD or PET-OMat) where that lies near the starting structure, and from the starting structure too where the guess goes far. A few collinear magnetic orders are tried wherever a moment survives, and the relaxation keeps the starting symmetry unless such an order lowers it. All this is at 0 K, for perfectly ordered crystals, without zero-point energy, spin–orbit coupling or a Hubbard U. VASP gives the energies, forces and stresses, and our own optimiser moves the atoms and the cell, with the stress corrected for the finite cutoff."}, "structure": {"cell": {"a": 9.222, "c": 10.727}, "sites": [["Li", "6a", 0, 0, 0.25], ["Ca", "18e", 0.3558, 0, 0.25], ["Os", "6b", 0, 0, 0], ["O", "36f", 0.0274, 0.185, 0.3927]], "relaxed_in": "vdW-DF3-opt2", "starting_structure": "a measured one from the Crystallography Open Database", "before_relaxation": {"space_group": "R-3c", "cell": {"a": 9.274, "c": 10.78}, "sites": [["Li", "6a", 0, 0, 0.25], ["Ca", "18e", 0.3543, 0, 0.25], ["Os", "6b", 0, 0, 0], ["O", "36f", 0.0277, 0.1835, 0.3943]]}}, "values": {"volume_Å3_per_atom": 11.97, "density_g_per_cm3": 5.21, "formation_energy_eV_per_atom": -2.498, "band_gap_eV": 0.71, "least_direct_gap_eV": 0.71, "magnetic_order": "antiferromagnetic", "net_spin_moment_μB_per_formula_unit": 0.0, "largest_atomic_spin_moment_μB": 1.19}, "measured": ["Measured at 290 K: a = 9.274 Å and c = 10.780 Å (Shi et al., Journal of the American Chemical Society, 2010; COD 4102563). The relaxed volume is 1.6% smaller. In the measured cell, the relaxed fractional coordinates put every atom within 0.03 Å of its measured place."], "notes_on_the_results": {"notes": ["Relaxed LiCa₃OsO₆: space group R-3c, 22 atoms in the primitive cell, 11.97 Å³ per atom, 5.21 g/cm³", "Neighbours: Li has 6 O at 2.21 Å [distorted LiO₆ trigonal prism]. Ca has 8 O (2 at 2.30, 4 at 2.47 and 2 at 2.71 Å). Os has 6 O at 1.97 Å [OsO₆ octahedron]. O has 1 Os at 1.97 Å, 1 Li at 2.21 Å and 4 Ca (1 at 2.30, 2 at 2.47 and 1 at 2.71 Å). The shortest Li–Os distance is 2.68 Å, Ca–Os 3.11 Å, Li–Ca 3.28 Å and Ca–Ca 3.47 Å.", "Formation energy: −2.498 eV per atom, from bcc Li (space group Im-3m), fcc Ca (space group Fm-3m), hcp Os (space group P6_3/mmc) and O₂ molecules.", "Magnetism: antiferromagnetic, with no net moment. Spins are opposed in all of the Os–Os pairs at 5.36 Å and in all at 5.62 Å. The spins form alternating (101) layers, 3.2 Å apart. The moments within atomic spheres, whose radii are about 0.4 of each atom's shortest bond and so grow with it, are Os ±1.19, O ±0.11 μB.", "This is the lowest state found from seven collinear starts. On the structure relaxed from parallel spins, rougher runs with fewer k-points give the states these energies in meV per Os, by the share of Os–Os pairs that are opposed: this order (all at 5.37 Å, all at 5.62 Å and none at 6.42 Å), −94; all at 5.37 Å, 1/3 at 5.62 Å and 2/3 at 6.42 Å, −70; half at 5.37 Å, half at 5.62 Å and all at 6.42 Å, −61; half at 5.37 Å, half at 5.62 Å and 1/3 at 6.42 Å, −55; parallel, 0. With each relaxed and with the full k-points, this state lies 96 meV per Os below parallel spins. The list leaves out further states, from −45 up.", "Band gap (vdW-DF3-opt2): 0.71 eV, direct, at the zone-boundary point k = (0.5, 0, 0.5). Here k is in the reciprocal axes of the conventional cell."]}, "run_times": {"this_calculation": ["The learned potential PET-MAD, first guess at the structure, which DFT may not use (22 atoms): 15 s on 4 vCPUs (Intel Xeon).", "VASP, vdW-DF3-opt2 single point, 13 runs: from 32 s (22 atoms, 54 k-points, light settings) to 9.6 min (44 atoms, 32 k-points, spin-polarised, light settings) on 32 vCPUs, summing to 55 min.", "The learned potential PET-OMat, finite-difference Hessian to precondition DFT's relaxation, 2 runs (22 atoms): 12 to 15 s each on 4 vCPUs (AMD EPYC).", "VASP, vdW-DF3-opt2 relaxation, 2 runs (22 atoms, spin-polarised, 3 steps): 3.5 min (54 k-points) and 4.3 min (108 k-points) on 32 vCPUs (AMD EPYC).", "VASP, vdW-DF3-opt2 single point with band energies (22 atoms, 108 k-points, bands at 194 k-points, spin-polarised): 12 min on 32 vCPUs (AMD EPYC).", "Together these used 40 vCPU-hours."]}}